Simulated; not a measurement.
{"formula": "Sr3Mg2Cu2P4", "space_group": "P-3m1", "property": "orbital make-up of the electronic states", "method": {"name": "r²SCAN, with Löwdin's projections of the states", "program": "our DFT code", "known_error": "In our tests on 61 crystals, our DFT code and VASP agreed within 0.05 eV on a centre and 1 point on a share nine times in ten, but another choice of orbitals often changes a share by 10 to 60% of itself, and typically moves a centre by 0.1 eV, or by 0.3 for an early metal's d and 0.7 for a metal's p."}, "notes": ["Our DFT code projects the states on free atoms' orbitals, made orthogonal by Löwdin's method, and our own script averages over energy, so counts and shares are approximate.", "A shell's centre is the mean energy of the middle 80% of its filled states, over all its element's atoms, and its marks are the means around their 10% and 90% points. Its count includes its share of the bonds, so a formally empty shell has one too.", "Energies are from the valence-band top, and states are counted down to −12 eV, or −17 for P 3p. A shell may have gaps between its marks, so its centre is a mean and needn't be a level. Weight in a distant band can pull a mark far out, and the centre too.", "The shares of the highest filled and the lowest empty state are means over any states that are degenerate with them. Those within 0.3 eV can differ, since a flatter band nearby can outweigh that state.", "The rest of the states lies in shells that aren't named, such as most elements' outer s, or in no orbital, as between the atoms. Most metals' empty p shells aren't projected on, so their neighbours' counts and shares take in part of that weight.", "The empty d shell of Sr is projected on for the shares, and not for the counts.", "The d shell of Sr is wide enough to take in part of the neighbours' states, so its weight in the filled states can be too high."], "values": {"filled_shells": {"Cu 3d": {"electrons_per_atom": 9.8, "centre_eV": -3.15, "lower_mark_eV": -4.0, "upper_mark_eV": -2.0}, "P 3p": {"electrons_per_atom": 4.8, "centre_eV": -2.89, "lower_mark_eV": -4.7, "upper_mark_eV": -1.5}}, "shares_within_0.3_eV_of_the_valence_band_top_percent": {"P 3p": 58, "Cu 3d": 27, "Sr 4d": 10, "the rest": 6}, "shares_within_0.3_eV_of_the_conduction_band_bottom_percent": {"Sr 4d": 71, "P 3p": 6, "Cu 3d": 1, "the rest": 22}, "shares_of_the_highest_filled_state_percent": {"P 3p": 62, "Cu 3d": 27, "Sr 4d": 6, "the rest": 5}, "shares_of_the_lowest_empty_state_percent": {"Sr 4d": 71, "P 3p": 4, "the rest": 24}}, "structure": {"cell": {"a": 4.19, "c": 15.743}, "sites": [["Sr", "1a", 0, 0, 0], ["Sr", "2c", 0, 0, 0.2664], ["Mg", "2d", "1/3", "2/3", 0.4406], ["Cu", "2d", "1/3", "2/3", 0.8665], ["P", "2d", "1/3", "2/3", 0.1332], ["P", "2d", "1/3", "2/3", 0.6093]], "relaxed_in": "r²SCAN", "starting_structure": "a calculated one, made by putting other elements into a structure from the Materials Project or the Crystallography Open Database and relaxing it with the learned potential PET-OMat"}, "ground_state": {"method": "r²SCAN", "program": "our DFT code", "energy_above_hull_meV_per_atom": 11, "magnetic_order": "none"}, "notes_on_the_results": {"notes": ["The remaining notes are on the crystal's structure and ground state.", "At its size, the gap in r²SCAN is typically 20 to 40% too narrow, by our tests, and can be under half the real one."]}, "run_times": {"this_property": ["Our DFT code, r²SCAN single point with density of states, 2 runs (11 atoms, 192 k-points, 900-point k-mesh for the density of states): 16 s each on 16 vCPUs (AMD EPYC).", "Of these, the runs added for the analysis of the shells (methods run: r²SCAN) used 4.3 vCPU-minutes.", "Of these, the runs added for the analysis of the band edges (methods run: r²SCAN) used 4.3 vCPU-minutes.", "A calculation may also rest on runs that weren't added for it."]}}